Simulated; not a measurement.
{"formula": "Yb3Ga8", "space_group": "Immm", "property": "orbital make-up of the electronic states", "method": {"name": "r²SCAN, with Löwdin's projections of the states", "program": "our DFT code", "known_error": "In our tests on 61 crystals, our DFT code and VASP agreed within 0.05 eV on a centre and 1 point on a share nine times in ten, but another choice of orbitals often changes a share by 10 to 60% of itself, and typically moves a centre by 0.1 eV, or by 0.3 for an early metal's d and 0.7 for a metal's p."}, "notes": ["Our DFT code projects the states on free atoms' orbitals, made orthogonal by Löwdin's method, and our own script averages over energy, so counts and shares are approximate.", "A shell's centre is the mean energy of the middle 80% of its filled states, over all its element's atoms, and its marks are the means around their 10% and 90% points. Its count includes its share of the bonds, so a formally empty shell has one too.", "Energies are from the Fermi level, and states are counted down to −12 eV, or −17 for Yb 5d, Ga 4s and Ga 4p. A shell may have gaps between its marks, so its centre is a mean and needn't be a level. Weight in a distant band can pull a mark far out, and the centre too.", "Densities of states are of both spins, and are converged to about 5%, except beside narrow peaks and in dips. Those at the Fermi level are averaged over about 0.1 eV, so beside a steep edge they take in its tail.", "The rest of the states lies in shells that aren't named, such as most elements' outer s, or in no orbital, as between the atoms. Most metals' empty p shells aren't projected on, so their neighbours' counts and shares take in part of that weight.", "The d shell of Yb is wide enough to take in part of the neighbours' states, so its weight in the filled states and at the Fermi level can be too high.", "These states are calculated without spin–orbit coupling, which would split Yb 4f.", "The remaining notes are on the crystal's structure and ground state.", "r²SCAN binds trivalent Yb too weakly, by about 0.6 eV for each Yb atom beyond its usual error, and divalent YbCl₂ by 0.4, in our tests against measurement. It also puts Yb's filled 4f levels too high, which narrows the gap of a compound of divalent Yb or closes it."], "caution": "The crystal's structure or ground state is in some doubt; see the notes after the results.", "structure": {"cell": {"a": 4.122, "b": 4.26, "c": 25.311}, "sites": [["Yb", "2a", 0, 0, 0], ["Yb", "4j", 0.5, 0, 0.3544], ["Ga", "4i", 0, 0, 0.2515], ["Ga", "4i", 0, 0, 0.452], ["Ga", "4j", 0.5, 0, 0.0943], ["Ga", "4j", 0.5, 0, 0.1902]], "relaxed_in": "r²SCAN", "starting_structure": "a calculated one from the Materials Project"}, "values": {"filled_shells": {"Yb 5d": {"electrons_per_atom": 1.7, "centre_eV": -3.57, "lower_mark_eV": -8.7, "upper_mark_eV": -0.4}, "Yb 4f": {"electrons_per_atom": 13.7, "centre_eV": -0.32, "lower_mark_eV": -0.4, "upper_mark_eV": -0.2}, "Ga 4s": {"electrons_per_atom": 0.9, "centre_eV": -7.04, "lower_mark_eV": -10.2, "upper_mark_eV": -2.9}, "Ga 4p": {"electrons_per_atom": 2.2, "centre_eV": -3.35, "lower_mark_eV": -8.2, "upper_mark_eV": -0.8}}, "states_at_the_fermi_level_per_eV_per_atom": 0.58, "mean_states_per_eV_per_atom_in_ranges_from_the_fermi_level": {"−1.5 to 0 eV": 2.84, "−0.3 to 0 eV": 4.36, "0 to 0.3 eV": 0.41, "0 to 1.5 eV": 0.35}, "shares_at_the_fermi_level_percent": {"Yb 4f": 46, "Ga 4p": 29, "Yb 5d": 20, "Ga 4s": 3, "the rest": 2}, "states_at_the_fermi_level_per_eV_per_atom_of_its_element": {"Yb 5d": 0.43, "Yb 4f": 0.99, "Ga 4s": 0.025, "Ga 4p": 0.23}}, "ground_state": {"method": "r²SCAN", "program": "our DFT code", "energy_above_hull_meV_per_atom": 12, "magnetic_order": "none"}, "notes_on_the_results": {"notes": ["Within 1.5 eV of the Fermi level the density of states, per eV and atom and averaged over about 0.1 eV, is highest (16.24) at −0.30 eV. It stays above half of that from −0.42 to −0.23 eV. Within 1.5 eV of the Fermi level it is lowest (0.25) at +0.95 eV.", "The remaining notes are on the crystal's structure and ground state.", "Spin–orbit coupling takes the ground state's density of states at the Fermi level from 0.58 to 1.73 per eV per atom. So large a change may come from a sharp peak, and is then unreliable."]}, "run_times": {"this_property": ["Our DFT code, r²SCAN single point with density of states (11 atoms, 9×9×9 k-mesh, 16×16×16 k-mesh for the density of states): 1.9 min on 16 vCPUs (AMD EPYC)."]}}